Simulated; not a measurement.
{"formula": "CdSe", "space_group": "P6_3mc", "property": "relaxed structure and ground state", "method": {"name": "vdW-DF-cx", "program": "VASP 6.6.1", "in_general": "The crystal is relaxed with density functional theory in VASP, a plane-wave PAW code, using vdW-DF-cx, a nonlocal van der Waals functional, with spin. DFT starts from a learned potential's guess (PET-MAD or PET-OMat) where that lies near the starting structure, and from the starting structure too where the guess goes far. A few collinear magnetic orders are tried wherever a moment survives, and the relaxation keeps the starting symmetry unless such an order lowers it. All this is at 0 K, for perfectly ordered crystals, without zero-point energy, spin–orbit coupling or a Hubbard U. VASP gives the energies, forces and stresses, and our own optimiser moves the atoms and the cell, with the stress corrected for the finite cutoff."}, "structure": {"cell": {"a": 4.317, "c": 7.053}, "sites": [["Cd", "2b", "1/3", "2/3", 0], ["Se", "2b", "1/3", "2/3", 0.3753]], "relaxed_in": "vdW-DF-cx", "starting_structure": "a measured one from the Crystallography Open Database", "before_relaxation": {"space_group": "P6_3mc", "cell": {"a": 4.299, "c": 7.01}, "sites": [["Cd", "2b", "1/3", "2/3", 0], ["Se", "2b", "1/3", "2/3", 0.3768]]}}, "values": {"volume_Å3_per_atom": 28.45, "density_g_per_cm3": 5.58, "formation_energy_eV_per_atom": -0.535, "band_gap_eV": 0.52, "least_direct_gap_eV": 0.52, "magnetic_order": "none"}, "measured": ["Measured at an unlisted temperature: a = 4.299 Å and c = 7.010 Å (Freeman et al., Acta Crystallographica A, 1977; COD 9016056). The relaxed volume is 1.5% larger. In the measured cell, the relaxed fractional coordinates put every atom within 0.01 Å of its measured place."], "notes_on_the_results": {"notes": ["Relaxed CdSe: space group P6_3mc, 4 atoms in the primitive cell, 28.45 Å³ per atom, 5.58 g/cm³", "Neighbours: Cd has 4 Se (3 at 2.64 and 1 at 2.65 Å) [CdSe₄ tetrahedron]. Se has 4 Cd (3 at 2.64 and 1 at 2.65 Å).", "Formation energy: −0.535 eV per atom, from hcp Cd (space group P6_3/mmc) and trigonal Se (space group P3_121).", "Magnetism: no moments survive from a start with parallel spins.", "Band gap (vdW-DF-cx): 0.52 eV, direct, at Γ."]}, "run_times": {"this_calculation": ["VASP, vdW-DF-cx single point, 3 runs (4 atoms): from 22 s (288 k-points) to 39 s (75 k-points, spin-polarised, light settings) on 16 vCPUs (AMD EPYC), summing to 93 s.", "The learned potential PET-OMat, finite-difference Hessian to precondition DFT's relaxation (4 atoms): 12 s on 4 vCPUs (AMD EPYC).", "VASP, vdW-DF-cx relaxation (4 atoms, 108 k-points, 3 steps): 70 s on 16 vCPUs (AMD EPYC).", "VASP, vdW-DF-cx single point with band energies (4 atoms, 245 k-points, bands at 115 k-points): 33 s on 16 vCPUs (AMD EPYC).", "Together these used 53 vCPU-minutes."]}}